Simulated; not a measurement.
{"formula": "Be2PN3", "space_group": "Cmc2_1", "property": "point defect", "of": {"defect": "N vacancy", "site": ["N", "8b", 0.16, 0.1733, 0.3794]}, "method": {"name": "HSE06 supercell at one k-point, with the atoms held where r²SCAN left them after a search in PBEsol, and corrected for its size", "program": "VASP 6.6.1, with our DFT code for the band gap and the permittivities, and pydefect 0.10.1 for the correction", "known_error": "Seven anion vacancies' levels were 0.5 eV from measured ones on average."}, "notes": ["Only the nearest neighbours are listed, so longer bonds may be left out.", "The remaining notes are on the crystal's structure and ground state.", "The gap in r²SCAN is typically 20 to 30% too narrow, by our tests."], "caution": "Some of these results are doubtful; see the notes after them.", "structure": {"cell": {"a": 8.428, "b": 4.873, "c": 4.564}, "sites": [["Be", "8b", 0.1714, 0.1613, 0], ["P", "4a", 0, 0.3236, 0.484], ["N", "4a", 0, 0.3509, 0.8554], ["N", "8b", 0.16, 0.1733, 0.3794]], "relaxed_in": "r²SCAN", "starting_structure": "a calculated one, made by putting other elements into a structure from the Materials Project or the Crystallography Open Database and relaxing it with the learned potential PET-OMat"}, "values": {"host_band_gap_eV": 6.33, "stable_charges": [3, 2, 1, -1, -3], "further_charges_may_be_stable": true, "transition_levels": [{"charges": "+3/+2", "above_valence_band_eV": 0.52, "below_conduction_band_eV": 5.8}, {"charges": "+2/+1", "above_valence_band_eV": 0.74, "below_conduction_band_eV": 5.59}, {"charges": "+1/-1", "above_valence_band_eV": 4.59, "below_conduction_band_eV": 1.74}, {"charges": "-1/-3", "above_valence_band_eV": 4.96, "below_conduction_band_eV": 1.37}]}, "ground_state": {"method": "r²SCAN", "program": "our DFT code", "energy_above_hull_meV_per_atom": 0, "magnetic_order": "none"}, "notes_on_the_results": {"notes": ["Charges from +3 to −3 were calculated, in a supercell of 96 atoms whose images lie 9.7 Å apart. There, at one mean-value k-point, away from Γ, VASP relaxed 20 defect structures with PBEsol, and then, with r²SCAN, the best at each charge that the defect held. A relaxation stops, often at its first step in the second functional, once it is predicted to gain under 4 meV more in the first or 8 meV in the second, and that gain is counted. One that runs out of steps may have up to 50 meV left. The size correction (after Kumagai and Oba) uses a static permittivity of 8.3 to 9.4 by axis. Of two sites it is on the one that is lowest at a charge of +3, by 1.08 eV in PBEsol. Its other charges were started only there, and on another site its levels may differ.", "VASP then ran HSE06 on seven of the defect's structures and on the perfect cell, with the atoms held. Those are the states that were stable in r²SCAN or might become so, and the hybrid hasn't tested any other charge. The valence-band top is the perfect cell's highest level, moved by r²SCAN's step from its k-point to the true top, and the gap of 6.3 eV is HSE06's by our DFT code.", "As the Fermi level rises through the gap, the defect's charge seems to go from +3 to +2, then +1, then −1, then −3. (+3/+2) lies 0.52 eV above the valence-band top and 5.80 eV below the conduction-band bottom. (+2/+1) lies 0.74 eV above the valence-band top and 5.59 eV below the conduction-band bottom. (+1/−1) lies 4.59 eV above the valence-band top and 1.74 eV below the conduction-band bottom. It takes more than one electron at once (negative U), and there the charge 0 lies 0.24 eV higher. (−1/−3) lies 4.96 eV above the valence-band top and 1.37 eV below the conduction-band bottom. It takes more than one electron at once (negative U), and there the charge −2 lies 0.12 eV higher.", "Counting from the valence-band top, the study from r²SCAN's energies, in the same gap, has (+3/+2) at 0.55 eV; (+2/+1) at 0.90 eV; (+1/−1) at 4.65 eV; (−1/−3) at 5.01 eV.", "At a charge of +3, its nearest P (at first 1.61 Å away) moves about 0.45 Å outwards, and its 3 nearest Be (at first 1.73 Å away) move by 0.4 to 0.6 Å outwards. At a charge of +2, with one unpaired electron and 56% of the atoms' spin on one P and one N, its nearest P (at first 1.61 Å away) moves about 0.1 Å outwards, and its 3 nearest Be (at first 1.73 Å away) move by 0.3 to 0.6 Å outwards. At a charge of +1, its nearest P (at first 1.61 Å away) moves about 0.1 Å inwards, and its 3 nearest Be (at first 1.73 Å away) move about 0.3 Å outwards. At a charge of −1, its nearest P (at first 1.61 Å away) moves about 0.45 Å inwards, and its 3 nearest Be (at first 1.73 Å away) move about 0.15 Å outwards. At a charge of −3, one P atom nearby moves 1.1 Å towards the site, and then has 1 N at 1.88 Å and 3 Be at 2.02 to 2.13 Å.", "The study in r²SCAN has these doubts, which the hybrid hasn't tested. A separate search, for the crystal's doping limits or its neutral vacancies, which our DFT code relaxed from a learned potential's guesses, found this defect lower, with a formation energy at the valence-band top of 2.94 eV at a charge of 0, 7.00 eV at −1 and 13.13 eV at −2, though perhaps on another site. So a stable charge or a level may be missing or wrong here.", "The charge +2 is stable by only 0.11 eV, which is within this method's error, so it may not be stable at all. HSE06 often makes so wide a gap too narrow, by a few tenths of an eV or, in the widest, by over 2 eV, so levels may lie further from one edge or both than is given, and one just inside the true gap may be missed."]}, "run_times": {"this_property": ["Our DFT code, r²SCAN single point (12 atoms, 90 k-points): 3 s on 4 vCPUs (AMD EPYC 9R45).", "Our DFT code, HSE06 single point with band energies (12 atoms, 64 k-points, bands at 4 k-points): 15 s on 16 vCPUs (AMD EPYC).", "Our DFT code, r²SCAN single point with band energies (12 atoms, 216 k-points, bands at 4 k-points): 4 s on 4 vCPUs (AMD EPYC 9R45).", "Our DFT code, r²SCAN DFPT Γ-point phonons, permittivity and Born charges with their ground state (12 atoms, 90 k-points, further k-points of its own for the field's response): 14 s on 16 vCPUs (AMD EPYC).", "pydefect, finite-size charge corrections, 29 runs: 2 to 3 s each on 4 vCPUs, summing to 59 s.", "Its runs, timed or not, include those on the perfect crystal, and the semilocal search for the defect's structures."]}}